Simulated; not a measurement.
{"material": "In₀.₄₃₇₅Ga₀.₅₆₂₅P/Ge on Ge(110)", "family": "junctions between semiconductors of different families", "design": {"substrate": "Ge", "face": "110", "first": "In0.4375Ga0.5625P", "second": "Ge"}, "junction": "In₀.₄₃₇₅Ga₀.₅₆₂₅P/Ge on Ge(110)", "substrate": "Ge", "face": "110", "method": "VASP. Each layer is strained to the substrate's lattice and relaxed in r²SCAN+rVV10. Its band edges are HSE06's, plus the shift that spin–orbit coupling gives the valence edge in r²SCAN. A superlattice of the two, relaxed in r²SCAN, lines them up. An alloy's conduction edge is the centre of its lowest unfolded valley. Its valence edge comes from the centre of its cell's three top levels, split again by the standard three-band formula, with its parents' calculated splitting under this strain and the cell's own strength of spin–orbit coupling.", "check_against_measurements": {"summary": "Against 14 measured junctions between families, the barrier for holes missed by 0.38 eV on average and by up to 0.75. Ten have germanium or its tin alloy as one side, six of them from one laboratory, and all ten steps came out too large in size. Only two join a III–V to a II–VI, and both came out about 0.2 eV too small. The other two, with silicon and copper chloride, came out 0.6 eV too small, and silicon-rich layers were left out of these rules after that was seen. Ten were measured on (001), where the offset depends on the interface's make-up, and all were calculated on (110). Barriers for electrons missed by 0.34 on average, their changes were no better than predicting none, and the gaps weren't scored.", "properties": {"barrier for holes": {"bar": "missed, with values 0.38 eV off on average against a bar of 0.34, though its error in a change is 0.17 where predicting no change has 0.49", "least_change_taken_as_resolved": "0.65 eV"}}, "failed": {"barrier for electrons": "an error in a change of 0.34 eV, against a bar of 0.17 and 0.33 for predicting no change"}}, "limits": "The atoms are at rest and the interfaces abrupt. Each layer is taken as coherent and uniform, whether or not it could be grown so. This method's gaps are mostly too small, by up to about 0.3 eV in cubic III–V compounds, 0.5 in cubic II–VI ones and 0.9 in ZnO, so it can close a narrow gap that is really open. Real interfaces between families mix and dope each other, which is left out. Against the centre of the top levels in cells of 256 atoms, in r²SCAN without spin–orbit coupling, an alloy's valence edge was mostly within 0.04 eV, but up to 0.12 too low in alloys of very unlike anions, whose highest, partly localised level lay up to 0.18 above it. The small cell also mixes the valleys, so the conduction edge can lie 0.3 eV above the cell's lowest level, and is then uncertain by about 0.1.", "definition": "A barrier is the step in energy that a carrier meets in passing from the first layer into the second, as the mean of the superlattice's two interfaces. For electrons it is the second layer's conduction edge less the first's, and for holes the first layer's valence edge less the second's.", "barriers_eV": {"HSE06": {"electrons": -0.223, "holes": -0.926}, "HSE06 with spin–orbit coupling": {"electrons": -0.223, "holes": -1.003}}, "alignment_as_calculated": "of type I, with both carriers in the second layer, though its smaller barrier is near enough to zero for the method's error to change the type", "first_layer": {"material": "In0.4375Ga0.5625P", "cell": "one special quasirandom structure of 32 atoms", "unstrained_a_by_Vegards_law_A": 5.632, "mean_strain_in_plane_percent": 0.32, "strain_along_growth_axis_percent": -0.18, "mean_tensile_stress_in_plane_GPa": 0.7, "mean_bond_lengths_A": {"Ga–P": 2.379, "In–P": 2.53}, "band_gap_eV": {"HSE06": 1.961, "HSE06 with spin–orbit coupling": 1.942}, "HSE06_valleys_above_conduction_edge_eV": {"Γ": [0.0], "X": [0.33, 0.33, 0.23], "Δ": [0.35, 0.35, 0.24], "L": [0.25, 0.26, 0.31, 0.33]}, "splitting_of_top_two_valence_bands_from_its_parents_under_this_strain_eV": 0.025, "small_cells_own_highest_level_above_the_valence_edge_eV": 0.013, "structure_before_relaxing": {"cell_A": [[7.99, 0.0, 0.0], [0.0, 11.3, 0.0], [0.0, 0.0, 7.95]], "symbols": ["In", "P", "In", "P", "Ga", "P", "Ga", "P", "In", "P", "In", "P", "Ga", "P", "In", "P", "In", "P", "Ga", "P", "Ga", "P", "Ga", "P", "Ga", "P", "In", "P", "Ga", "P", "Ga", "P"], "positions_A": [[0.0, 0.0, 0.994], [0.0, 1.412, 2.981], [1.998, 2.825, 2.981], [1.998, 4.238, 0.994], [0.0, 0.0, 4.969], [0.0, 1.412, 6.956], [1.998, 2.825, 6.956], [1.998, 4.238, 4.969], [0.0, 5.65, 0.994], [0.0, 7.062, 2.981], [1.998, 8.475, 2.981], [1.998, 9.888, 0.994], [0.0, 5.65, 4.969], [0.0, 7.062, 6.956], [1.998, 8.475, 6.956], [1.998, 9.888, 4.969], [3.995, 0.0, 0.994], [3.995, 1.412, 2.981], [5.993, 2.825, 2.981], [5.993, 4.238, 0.994], [3.995, 0.0, 4.969], [3.995, 1.412, 6.956], [5.993, 2.825, 6.956], [5.993, 4.238, 4.969], [3.995, 5.65, 0.994], [3.995, 7.062, 2.981], [5.993, 8.475, 2.981], [5.993, 9.888, 0.994], [3.995, 5.65, 4.969], [3.995, 7.062, 6.956], [5.993, 8.475, 6.956], [5.993, 9.888, 4.969]]}, "structure_after_relaxing": {"cell_A": [[7.99, 0.0, 0.0], [0.0, 11.3, 0.0], [0.0, 0.0, 7.951]], "symbols": ["In", "P", "In", "P", "Ga", "P", "Ga", "P", "In", "P", "In", "P", "Ga", "P", "In", "P", "In", "P", "Ga", "P", "Ga", "P", "Ga", "P", "Ga", "P", "In", "P", "Ga", "P", "Ga", "P"], "positions_A": [[-0.04, 0.046, 0.959], [-0.111, 1.441, 3.073], [2.011, 2.847, 3.027], [2.094, 4.213, 0.885], [-0.039, 0.072, 5.007], [-0.001, 1.553, 6.868], [2.014, 2.864, 6.902], [1.993, 4.344, 5.072], [-0.029, 5.598, 0.958], [0.002, 6.95, 3.092], [2.023, 8.447, 3.05], [1.997, 9.886, 1.0], [-0.038, 5.603, 5.004], [-0.105, 7.064, 6.844], [2.021, 8.447, 6.9], [2.005, 10.099, 4.976], [4.032, 0.049, 0.956], [4.103, 1.418, 3.084], [5.976, 2.84, 3.035], [5.908, 4.106, 0.997], [4.026, 0.064, 5.006], [3.995, 1.53, 6.851], [5.978, 2.852, 6.911], [5.991, 4.235, 4.973], [4.038, 5.574, 0.956], [3.998, 6.857, 2.986], [5.971, 8.444, 3.04], [5.99, 9.766, 0.886], [4.027, 5.595, 4.997], [4.104, 6.972, 6.939], [5.975, 8.444, 6.9], [5.976, 9.979, 5.078]]}}, "second_layer": {"material": "Ge", "cell": "four atoms", "unstrained_a_by_Vegards_law_A": 5.65, "mean_strain_in_plane_percent": 0.0, "strain_along_growth_axis_percent": -0.0, "mean_tensile_stress_in_plane_GPa": -0.1, "mean_bond_lengths_A": {"Ge–Ge": 2.447}, "band_gap_eV": {"HSE06": 0.812, "HSE06 with spin–orbit coupling": 0.716}, "HSE06_valleys_above_conduction_edge_eV": {"L": [-0.0, -0.0, 0.0, 0.0], "Γ": [0.09], "Δ": [0.24, 0.24, 0.24], "X": [0.44, 0.44, 0.44]}, "r2SCAN_splitting_of_top_two_valence_bands_eV": 0.0, "structure_before_relaxing": {"cell_A": [[3.995, 0.0, 0.0], [0.0, 5.65, 0.0], [0.0, 0.0, 3.995]], "symbols": ["Ge", "Ge", "Ge", "Ge"], "positions_A": [[0.0, 0.0, 0.999], [0.0, 1.412, 2.996], [1.998, 2.825, 2.996], [1.998, 4.238, 0.999]]}, "structure_after_relaxing": {"cell_A": [[3.995, 0.0, 0.0], [0.0, 5.65, 0.0], [0.0, 0.0, 3.995]], "symbols": ["Ge", "Ge", "Ge", "Ge"], "positions_A": [[0.0, 0.0, 0.999], [0.0, 1.412, 2.996], [1.998, 2.825, 2.996], [1.998, 4.238, 0.999]]}}, "superlattice_before_relaxing": {"cell_A": [[7.99, 0.0, 0.0], [0.0, 11.3, 0.0], [0.0, 0.0, 31.882]], "symbols": ["In", "P", "In", "P", "Ga", "P", "Ga", "P", "In", "P", "In", "P", "Ga", "P", "In", "P", "In", "P", "Ga", "P", "Ga", "P", "Ga", "P", "Ga", "P", "In", "P", "Ga", "P", "Ga", "P", "In", "P", "In", "P", "Ga", "P", "Ga", "P", "In", "P", "In", "P", "Ga", "P", "In", "P", "In", "P", "Ga", "P", "Ga", "P", "Ga", "P", "Ga", "P", "In", "P", "Ga", "P", "Ga", "P", "Ge", "Ge", "Ge", "Ge", "Ge", "Ge", "Ge", "Ge", "Ge", "Ge", "Ge", "Ge", "Ge", "Ge", "Ge", "Ge", "Ge", "Ge", "Ge", "Ge", "Ge", "Ge", "Ge", "Ge", "Ge", "Ge", "Ge", "Ge", "Ge", "Ge", "Ge", "Ge", "Ge", "Ge", "Ge", "Ge", "Ge", "Ge", "Ge", "Ge", "Ge", "Ge", "Ge", "Ge", "Ge", "Ge", "Ge", "Ge", "Ge", "Ge", "Ge", "Ge", "Ge", "Ge", "Ge", "Ge", "Ge", "Ge", "Ge", "Ge", "Ge", "Ge", "Ge", "Ge"], "positions_A": [[7.95, 0.046, 0.959], [7.879, 1.441, 3.073], [2.011, 2.847, 3.027], [2.094, 4.213, 0.885], [7.952, 0.072, 5.007], [7.99, 1.553, 6.868], [2.014, 2.864, 6.902], [1.993, 4.344, 5.072], [7.961, 5.598, 0.958], [0.002, 6.95, 3.092], [2.023, 8.447, 3.05], [1.997, 9.886, 1.0], [7.953, 5.603, 5.004], [7.886, 7.064, 6.844], [2.021, 8.447, 6.9], [2.005, 10.099, 4.976], [4.032, 0.049, 0.956], [4.103, 1.418, 3.084], [5.976, 2.84, 3.035], [5.908, 4.106, 0.997], [4.026, 0.064, 5.006], [3.995, 1.53, 6.851], [5.978, 2.852, 6.911], [5.991, 4.235, 4.973], [4.038, 5.574, 0.956], [3.998, 6.857, 2.986], [5.971, 8.444, 3.04], [5.99, 9.766, 0.886], [4.027, 5.595, 4.997], [4.104, 6.972, 6.939], [5.975, 8.444, 6.9], [5.976, 9.979, 5.078], [7.95, 0.046, 8.909], [7.879, 1.441, 11.024], [2.011, 2.847, 10.978], [2.094, 4.213, 8.836], [7.952, 0.072, 12.958], [7.99, 1.553, 14.819], [2.014, 2.864, 14.852], [1.993, 4.344, 13.023], [7.961, 5.598, 8.909], [0.002, 6.95, 11.042], [2.023, 8.447, 11.001], [1.997, 9.886, 8.951], [7.953, 5.603, 12.954], [7.886, 7.064, 14.795], [2.021, 8.447, 14.851], [2.005, 10.099, 12.927], [4.032, 0.049, 8.907], [4.103, 1.418, 11.035], [5.976, 2.84, 10.986], [5.908, 4.106, 8.948], [4.026, 0.064, 12.957], [3.995, 1.53, 14.801], [5.978, 2.852, 14.862], [5.991, 4.235, 12.924], [4.038, 5.574, 8.907], [3.998, 6.857, 10.937], [5.971, 8.444, 10.991], [5.99, 9.766, 8.837], [4.027, 5.595, 12.948], [4.104, 6.972, 14.89], [5.975, 8.444, 14.85], [5.976, 9.979, 13.029], [7.99, 0.0, 16.9], [7.99, 1.412, 18.898], [1.998, 2.825, 18.898], [1.998, 4.238, 16.9], [7.99, 0.0, 20.896], [7.99, 1.412, 22.893], [1.998, 2.825, 22.893], [1.998, 4.238, 20.896], [7.99, 0.0, 24.891], [7.99, 1.412, 26.888], [1.998, 2.825, 26.888], [1.998, 4.238, 24.891], [7.99, 0.0, 28.886], [7.99, 1.412, 30.883], [1.998, 2.825, 30.883], [1.998, 4.238, 28.886], [7.99, 5.65, 16.9], [7.99, 7.062, 18.898], [1.998, 8.475, 18.898], [1.998, 9.888, 16.9], [7.99, 5.65, 20.896], [7.99, 7.062, 22.893], [1.998, 8.475, 22.893], [1.998, 9.888, 20.896], [7.99, 5.65, 24.891], [7.99, 7.062, 26.888], [1.998, 8.475, 26.888], [1.998, 9.888, 24.891], [7.99, 5.65, 28.886], [7.99, 7.062, 30.883], [1.998, 8.475, 30.883], [1.998, 9.888, 28.886], [3.995, 0.0, 16.9], [3.995, 1.412, 18.898], [5.993, 2.825, 18.898], [5.993, 4.238, 16.9], [3.995, 0.0, 20.896], [3.995, 1.412, 22.893], [5.993, 2.825, 22.893], [5.993, 4.238, 20.896], [3.995, 0.0, 24.891], [3.995, 1.412, 26.888], [5.993, 2.825, 26.888], [5.993, 4.238, 24.891], [3.995, 0.0, 28.886], [3.995, 1.412, 30.883], [5.993, 2.825, 30.883], [5.993, 4.238, 28.886], [3.995, 5.65, 16.9], [3.995, 7.062, 18.898], [5.993, 8.475, 18.898], [5.993, 9.888, 16.9], [3.995, 5.65, 20.896], [3.995, 7.062, 22.893], [5.993, 8.475, 22.893], [5.993, 9.888, 20.896], [3.995, 5.65, 24.891], [3.995, 7.062, 26.888], [5.993, 8.475, 26.888], [5.993, 9.888, 24.891], [3.995, 5.65, 28.886], [3.995, 7.062, 30.883], [5.993, 8.475, 30.883], [5.993, 9.888, 28.886]]}, "superlattice_after_relaxing": {"cell_A": [[7.99, 0.0, 0.0], [0.0, 11.3, 0.0], [0.0, 0.0, 31.882]], "symbols": ["In", "P", "In", "P", "Ga", "P", "Ga", "P", "In", "P", "In", "P", "Ga", "P", "In", "P", "In", "P", "Ga", "P", "Ga", "P", "Ga", "P", "Ga", "P", "In", "P", "Ga", "P", "Ga", "P", "In", "P", "In", "P", "Ga", "P", "Ga", "P", "In", "P", "In", "P", "Ga", "P", "In", "P", "In", "P", "Ga", "P", "Ga", "P", "Ga", "P", "Ga", "P", "In", "P", "Ga", "P", "Ga", "P", "Ge", "Ge", "Ge", "Ge", "Ge", "Ge", "Ge", "Ge", "Ge", "Ge", "Ge", "Ge", "Ge", "Ge", "Ge", "Ge", "Ge", "Ge", "Ge", "Ge", "Ge", "Ge", "Ge", "Ge", "Ge", "Ge", "Ge", "Ge", "Ge", "Ge", "Ge", "Ge", "Ge", "Ge", "Ge", "Ge", "Ge", "Ge", "Ge", "Ge", "Ge", "Ge", "Ge", "Ge", "Ge", "Ge", "Ge", "Ge", "Ge", "Ge", "Ge", "Ge", "Ge", "Ge", "Ge", "Ge", "Ge", "Ge", "Ge", "Ge", "Ge", "Ge", "Ge", "Ge"], "positions_A": [[7.973, -0.047, 0.988], [7.883, 1.303, 3.129], [2.008, 2.708, 3.057], [2.089, 4.142, 0.941], [7.95, -0.056, 5.059], [7.99, 1.418, 6.919], [2.012, 2.731, 6.937], [1.993, 4.208, 5.105], [7.968, 5.559, 0.985], [0.001, 6.818, 3.168], [2.017, 8.308, 3.043], [1.998, 9.728, 0.95], [7.951, 5.464, 5.068], [7.886, 6.934, 6.901], [2.019, 8.322, 6.9], [2.002, 9.972, 4.967], [4.014, -0.047, 0.98], [4.097, 1.28, 3.135], [5.975, 2.698, 3.063], [5.905, 4.062, 1.066], [4.024, -0.065, 5.058], [3.993, 1.394, 6.906], [5.978, 2.716, 6.939], [5.989, 4.098, 5.004], [4.018, 5.526, 1.02], [3.994, 6.735, 3.073], [5.973, 8.304, 3.077], [5.994, 9.694, 0.951], [4.026, 5.459, 5.06], [4.103, 6.85, 6.981], [5.976, 8.317, 6.93], [5.976, 9.851, 5.109], [7.953, -0.085, 8.963], [7.882, 1.327, 11.07], [2.014, 2.725, 11.0], [2.095, 4.089, 8.862], [7.953, -0.066, 12.987], [7.987, 1.388, 14.883], [1.995, 2.751, 14.924], [1.996, 4.197, 13.058], [7.962, 5.473, 8.97], [0.003, 6.817, 11.114], [2.026, 8.31, 11.01], [1.997, 9.751, 8.96], [7.954, 5.457, 13.025], [7.89, 6.951, 14.869], [1.994, 8.413, 14.902], [2.002, 9.979, 12.914], [4.03, -0.083, 8.968], [4.105, 1.296, 11.097], [5.976, 2.718, 10.99], [5.908, 3.981, 8.962], [4.028, -0.069, 13.019], [3.995, 1.395, 14.897], [5.993, 2.749, 14.886], [5.991, 4.091, 12.926], [4.037, 5.448, 8.935], [3.998, 6.722, 10.961], [5.97, 8.308, 11.009], [5.991, 9.64, 8.867], [4.028, 5.457, 12.966], [4.09, 6.953, 14.825], [5.991, 8.398, 14.909], [5.986, 9.852, 13.031], [7.968, 0.098, 16.865], [7.981, 1.554, 18.845], [1.997, 2.967, 18.87], [1.994, 4.292, 16.822], [7.991, 0.127, 20.841], [7.989, 1.549, 22.839], [1.998, 2.962, 22.865], [1.996, 4.37, 20.868], [7.99, 0.136, 24.838], [7.993, 1.53, 26.845], [1.996, 2.951, 26.865], [1.997, 4.37, 24.868], [7.996, 0.136, 28.856], [7.994, 1.554, 30.841], [2.019, 2.931, 30.814], [2.002, 4.39, 28.849], [7.969, 5.702, 16.863], [7.987, 7.196, 18.825], [1.996, 8.616, 18.897], [1.996, 10.022, 16.918], [7.992, 5.789, 20.834], [7.991, 7.196, 22.839], [1.998, 8.606, 22.893], [1.997, 10.008, 20.898], [7.99, 5.783, 24.835], [7.991, 7.201, 26.824], [1.997, 8.615, 26.878], [1.999, 10.027, 24.879], [7.994, 5.793, 28.812], [7.989, 7.151, 30.822], [2.026, 8.509, 30.841], [2.01, 10.015, 28.89], [4.013, 0.1, 16.872], [4.0, 1.554, 18.85], [5.989, 2.968, 18.888], [5.991, 4.26, 16.823], [3.991, 0.127, 20.841], [3.996, 1.549, 22.835], [5.992, 2.965, 22.872], [5.992, 4.382, 20.876], [3.998, 0.138, 24.831], [3.998, 1.546, 26.824], [5.999, 2.951, 26.894], [5.996, 4.366, 24.885], [3.997, 0.138, 28.812], [3.997, 1.517, 30.805], [5.976, 2.928, 30.867], [5.994, 4.392, 28.887], [4.011, 5.702, 16.832], [3.995, 7.192, 18.812], [5.99, 8.615, 18.869], [5.989, 9.936, 16.822], [3.99, 5.788, 20.832], [3.994, 7.192, 22.848], [5.992, 8.606, 22.869], [5.99, 10.015, 20.871], [3.998, 5.782, 24.857], [3.998, 7.206, 26.855], [5.997, 8.616, 26.87], [5.993, 10.023, 24.864], [3.997, 5.794, 28.853], [4.008, 7.057, 30.944], [5.974, 8.511, 30.823], [5.987, 10.024, 28.881]]}, "run_times": ["r²SCAN+rVV10 relaxation of a strained layer in VASP, 2 runs (4 to 32 atoms): 65 to 1,941 s each on 16 vCPUs (AMD EPYC, Intel Xeon).", "r²SCAN and HSE06 levels of a strained layer in VASP, 2 runs (4 to 32 atoms): 246 to 2,171 s each on 16 vCPUs (AMD EPYC, Intel Xeon).", "r²SCAN levels of a strained layer, without and with spin–orbit coupling, in VASP, 2 runs (4 to 32 atoms): 62 to 725 s each on 16 vCPUs (AMD EPYC, Intel Xeon).", "r²SCAN relaxation of the superlattice in VASP (128 atoms): 4,545 s on 60 vCPUs (Intel Xeon)."]}